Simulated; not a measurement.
{"formula": "Tb4FeGa12", "space_group": "Im-3m", "property": "magnetic ground state among collinear orders", "method": {"name": "r²SCAN", "program": "our DFT code", "known_error": "On metals of V to Ni other than oxides and halides in our tests, it told rightly whether a magnet has a net moment or is an antiferromagnet in 82 of 96, made strong magnets' net moments 14% too large on average, and gave moments to 13 of 22 that have no magnetic order. Its competing phases and elements may have used one too. Put on one zero, their energies agreed within 0.13 meV per atom in nine of ten, but about one magnetic run in fifty ended in another state."}, "notes": ["The moments are spins alone, and a site's is that within a sphere whose radius is about 0.4 of its atom's shortest bond.", "Moments that are too large can reverse the polarisation's sign, as they do in iron.", "Tb is calculated as trivalent, with its 4f electrons held in the core, so their moment and levels are left out. Its PAW file is pslibrary's, regenerated with an added f projector that was set by agreement with VASP.", "r²SCAN puts the magnetic metals Cr, Fe and Co too low in energy beside many of their compounds, so one that has been made can seem unstable, most of all where that element is among its competing phases.", "In our tests r²SCAN made most magnetic metals' net moments too large, a few by over half. A weak moment can be several times too large, and even a large one may not be real."], "caution": "Some of these results are doubtful; see the notes after them.", "structure": {"cell": {"a": 8.552}, "sites": [["Tb", "8c", 0.25, 0.25, 0.25], ["Fe", "2a", 0, 0, 0], ["Ga", "12d", 0.25, 0, 0.5], ["Ga", "12e", 0.2897, 0, 0]], "relaxed_in": "r²SCAN", "starting_structure": "a measured one from the Crystallography Open Database"}, "values": {"magnetic_order_without_4f_moments": "ferromagnetic", "kind_of_order_is_decided_in_this_method": true, "net_moment_without_4f_moments_μB_per_formula_unit": 1.94, "magnetisation_without_4f_moments_T": 0.072, "site_moments_without_4f_moments_μB": {"Fe": 2.39}, "spin_polarisation_at_fermi_level_percent_without_4f_moments": -35, "list_of_orders": [{"order": "parallel spins", "energy_meV_per_magnetic_atom": 0}, {"order": "spins opposed in half of the Fe–Fe pairs at 7.41 Å", "energy_meV_per_magnetic_atom": 22}, {"order": "spins opposed in 1/4 of the Fe–Fe pairs at 7.41 Å", "energy_meV_per_magnetic_atom": 36}, {"order": "spins opposed in all of the Fe–Fe pairs at 7.41 Å", "energy_meV_per_magnetic_atom": 52}]}, "measured": ["The measured magnetic order of its Tb atoms is antiferromagnetic, from the magnetic susceptibility, on a flux-grown sample, at low temperature (Drake et al., Inorganic Chemistry, 2010). The calculation holds the 4f electrons of Tb in the core, and so leaves out their moments.", "A real order can be non-collinear, or repeat over a longer distance than any of the few arrangements that are calculated."], "ground_state": {"method": "r²SCAN", "program": "our DFT code", "energy_above_hull_meV_per_atom": 9}, "notes_on_the_results": {"notes": ["By their coarse meshes of k-points, the list's energies can be several meV off.", "The polarisation is averaged over about 0.1 eV, and is negative since it favours the minority spin.", "This is the lowest state found from five collinear starts. The list's distances and energies, per Fe, are from rougher runs with fewer k-points, on the structure relaxed from parallel spins. With the two compared states relaxed and with the full k-points, the best other state lies 36 meV per Fe higher. The list leaves out the state without moments, which lies at +581."]}}